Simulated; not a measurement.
{"step": "Zr(CH3)2Cp2* → Zr(CH3)Cp2* + CH3*", "abbreviations": {"Cp": "cyclopentadienyl, C5H5"}, "face": "ZrSi₂(021)", "about": "Part of a network of reactions for the thermal atomic layer deposition of ZrSi2 on itself. The slab was cut from the crystal at rev-vdW-DF2's lattice (a = 3.698, b = 14.789, c = 3.674 Å), and is 8.9 Å thick, with its lowest 56% of atoms held and Si outermost. In rev-vdW-DF2 it had the lowest surface energy, by only 2.8%, of 36 endings of 9 low-index faces that aren't polar, each in its smallest cell, at chemical potentials midway between those of the film's equilibria with its two neighbouring solids. In rev-vdW-DF2's tests of this slab with Cl, CO and an adatom, a finer k-mesh than the energies' moved an energy of adsorption by up to 0.02 eV (1.3%), a wider cell (where the site was the same) by 0.03 eV (2.3%), and more held layers by 0.10 eV (7.1%), where the percentages are of those energies' mean size. By rev-vdW-DF2's static energies this ending would take up more Si even at the film's Si-poor limit, so a lone fragment here binds to a face that would probably be partly covered.", "method": "Plane-wave PAW DFT in our DFT code. rev-vdW-DF2 made the structures and vibrations, from starts that learned potentials proposed, and r²SCAN+rVV10, optB88-vdW and RPBE are single points on those structures. optB88-vdW is close kin to rev-vdW-DF2, so their agreement shows little, and RPBE has no dispersion, so it binds large fragments too weakly. A star marks what is adsorbed. Each fragment is alone in its cell on a clean face, where a film that grows is crowded and rough. Energies are electronic, with no zero-point energy unless they say so. The slab is Zr30Si60, with its lowest 50 atoms held, in a cell of 1.53 nm² by 30 Å, with a dipole correction. Its k-mesh is 2×2 shifted for structures and 2×2 shifted for energies, which are extrapolated from a Gaussian smearing of 0.2 eV. Each energy had a search for lower electronic states. rev-vdW-DF2's also tested for a magnet, and the other methods have spin only where it found one. Wavenumbers are with the slab held still, so by the reduced mass the stretch of a bond to one of its atoms is too low, by up to about half where that atom is much the lighter. Reactants and products are each at their lowest found, and apart, from runs that aren't among those timed here. For a metal complex that any cycle doses, a whole silane, H2, O2, O3 and N2O, that is only among the forms in which it lands from the gas. Free molecules and solids were relaxed in rev-vdW-DF2 too, in cells and meshes of their own, and each method has one cutoff for them and the slab. Atoms count as bonded within 1.22 times the sum of their covalent radii plus 0.1 Å, and hollows of different stacking aren't told apart.", "search": "The learned potential PET-MAD began 36 scans and 80 guesses with the bonds half made, and refined the lowest, which it also tried at 24 other places. Another learned potential climbed from 32 copies of the lowest tops. DFT tried 4 of the lowest paths, and a lower one may exist. Moves between sites and conformers are taken to be faster than the step. One calculator jumped between all these structures, which is the likely cause of any warning on its trajectory's energy.", "known_errors": ["Against 15 barriers of small molecules on Ru, Rh, Ir and NiAl, derived from measurements (three are those of functionals that match molecular beams, one of them RPBE), the mean absolute error was 0.41 eV (46% of the mean size) in rev-vdW-DF2, 0.50 (55%) in r²SCAN+rVV10, 0.35 (39%) in optB88-vdW and 0.16 (18%) in RPBE. On average rev-vdW-DF2 put the 7 from the gas 0.56 eV (77%) too low, the 5 splittings on the surface 0.29 eV (31%) too low and the 3 recombinations 0.28 eV (22%) too high. In rev-vdW-DF2, 29 differences between them of over 0.2 eV (0.87 on average) were 58% off, and 86% had the right sign. So rev-vdW-DF2 missed our pass mark (0.2 eV and 25%, with differences under 50% off and 85% right in sign). RPBE met it. Trends between faces are barely tested. No measured case had a halogen, a precursor or a large ligand, or was on Mo or a silicide.", "In all 26 whole reactions that were checked against tabulated enthalpies (of metal halides, carbonyls and RuO₄), all four methods put the way from the gaseous precursor to the film too far uphill, by a mean 1.6 to 1.9 eV a molecule (47% to 57% of the mean size). Their spread doesn't show this error, and how it's shared among the steps is unknown.", "A random 162 steps were searched again on PET-MAD alone, about three times as hard and from another seed. In rev-vdW-DF2 its top was over 0.1 eV lower (about 14% of a typical barrier) in 24, and that much higher in 11. Only 10 of the lower ones were converged saddles that lead to the products, and those were at most 0.5 eV lower.", "As a test of the program alone, VASP made r²SCAN+rVV10 single points on the same structures for 1099 steps of smaller fragments without spin. Its barriers differed from our DFT code's by a mean 0.004 eV (0.6% of their mean size), and by at most 0.03."], "outcome": "The top is a saddle that was converged on DFT's forces, with a negative curvature along its mode. DFT relaxations from its two sides gave the structures before and after it. Those could stop at 0.05 eV/Å, so either may be a shelf and no true minimum. The saddle's mode hardly changes the reacting Zr–C distance, so it's mainly another motion, such as a turn, a slide or an approach to the slab.", "top_above_the_reactants_eV": {"rev-vdW-DF2": 0.62, "r²SCAN+rVV10": 0.54, "optB88-vdW": 0.64, "RPBE": 0.6, "range": "0.10 eV, 17% of their mean size (0.10 eV without RPBE)"}, "top_above_the_free_molecule_eV": {"rev-vdW-DF2": -0.61, "r²SCAN+rVV10": -0.87, "optB88-vdW": -0.64, "RPBE": 0.69, "range": "1.56 eV, 222% of their mean size (0.26 eV without RPBE)", "signs": "differ, but only by RPBE's"}, "reaction_energy_eV": {"rev-vdW-DF2": -1.23, "r²SCAN+rVV10": -1.3, "optB88-vdW": -1.11, "RPBE": -0.58, "range": "0.72 eV, 68% of their mean size (0.19 eV without RPBE)", "signs": "agree"}, "rates": {"about": "By transition-state theory, at kT/h over the highest in free energy of the top and the two sides, with no tunnelling, diffusion or count of equivalent paths. Where two fragments meet, a constant is per site, and is to be multiplied by both coverages. The adsorbate's atoms vibrate harmonically on a rigid slab, with imaginary modes and those under 50 cm⁻¹ raised to that, which understates the entropy of what is loosely bound.", "°C": [200, 300, 400], "forward": {"rev-vdW-DF2_zero_point_change_to_the_top_eV": -0.03, "rev-vdW-DF2_prefactor_over_the_top_at_300_°C_per_s": "3.9e+12", "log10_rate_constant_per_s": {"rev-vdW-DF2": [6.2, 7.4, 8.2], "r²SCAN+rVV10": [7.1, 8.1, 8.8], "optB88-vdW": [6.0, 7.2, 8.0], "RPBE": [6.4, 7.5, 8.3], "range": [1.1, 0.9, 0.8], "range_without_RPBE": [1.1, 0.9, 0.8]}}, "backward": {"rev-vdW-DF2_zero_point_change_to_the_top_eV": -0.03, "rev-vdW-DF2_prefactor_over_the_top_at_300_°C_per_s": "2.1e+13", "log10_rate_constant_per_s": {"rev-vdW-DF2": [-6.1, -2.7, -0.3], "r²SCAN+rVV10": [-6.0, -2.6, -0.2], "optB88-vdW": [-4.9, -1.7, 0.5], "RPBE": [1.0, 3.2, 4.7], "range": [7.1, 5.9, 5.0], "range_without_RPBE": [1.2, 1.0, 0.8]}}, "from_the_gas": {"about": "Of an ideal gas that is trapped at every collision, and then either leaves or takes this step, on 15 sites a nm².", "collisions_per_site_and_s_at_10_Pa": [5100.0, 4600.0, 4300.0], "log10_chance_per_collision": {"rev-vdW-DF2": [-0.3, -1.0, -1.6], "r²SCAN+rVV10": [0.0, 0.0, -0.2], "optB88-vdW": [-0.2, -0.8, -1.5], "RPBE": [-13.8, -12.4, -11.3], "range": [13.8, 12.4, 11.1], "range_without_RPBE": [0.3, 1.0, 1.4]}}}, "in_rev-vdW-DF2": {"apart": {"Zr(CH3)2Cp2*": "C to 1 Si and 1 Zr; H to 1 Zr", "Zr(CH3)Cp2*": "Zr to 2 Si; C to 1 Si and 1 Zr", "CH3*": "C to 1 Si and 1 Zr; H to 1 Zr"}, "along_the_path": {"before": {"eV_against_the_top_on_the_structures_mesh": -0.04, "parting_Zr1–C2_Å": 2.71, "bonded": "C to 1 Si and 1 Zr; H to 1 Zr; C to 1 Si"}, "top": {"eV_against_the_top_on_the_structures_mesh": 0.0, "parting_Zr1–C2_Å": 2.7, "bonded": "C to 1 Si and 1 Zr; H to 1 Zr; C to 1 Si"}, "after": {"eV_against_the_top_on_the_structures_mesh": -0.52, "parting_Zr1–C2_Å": 3.74, "bonded": "Zr to 1 Si; C to 1 Si and 1 Zr; H to 1 Zr; C to 1 Si"}}, "at_the_top": {"bonds_to_the_slab_Å": {"C2–Si(s)": [1.98], "C2–Zr(s)": [2.77], "H5–Zr(s)": [2.3], "C6–Si(s)": [1.95]}, "own_bonds_Å": {"Zr1–C2": 2.7, "Zr1–H7": 2.33, "Zr1–C10": 2.49, "Zr1–C12": 2.53, "C10–C12": 1.42, "Zr1–C14": 2.49, "C12–C14": 1.42, "Zr1–C16": 2.45, "C14–C16": 1.43, "Zr1–C18": 2.45, "C10–C18": 1.43, "C16–C18": 1.42, "Zr1–C20": 2.42, "Zr1–C22": 2.46, "C20–C22": 1.43, "Zr1–C24": 2.54, "C22–C24": 1.42, "Zr1–C26": 2.54, "C24–C26": 1.41, "Zr1–C28": 2.46, "C20–C28": 1.43, "C26–C28": 1.43}, "bader_charge_e": -0.69, "bader_charges_e": {"Zr1": 1.71, "C2": -0.76, "C6": -0.64, "C10": -0.16, "C12": -0.13, "C14": -0.17, "C16": -0.17, "C18": -0.15, "C20": -0.16, "C22": -0.18, "C24": -0.14, "C26": -0.15, "C28": -0.18}, "work_function_eV": {"clean": 4.93, "with_it": 3.3}, "d_band_centre_of_the_bonded_atoms_when_clean_eV": 1.31, "moment_of_the_cell_μB": 0.92, "largest_move_of_a_slab_atom_Å": 0.2, "wavenumbers_cm-1": "104i 26 37 53 56 60 63 75 114 141 156 167 218 240 247 270 286 294 313 339 344 476 481 588 590 594 597 600 699 733 754 770 772 793 811 821 824 825 826 827 831 864 878 913 920 990 995 998 1004 1043 1047 1049 1053 1100 1109 1111 1114 1241 1243 1296 1344 1346 1353 1359 1370 1409 1411 1414 1418 1420 1422 2627 2770 2884 2961 2964 3023 3095 3098 3107 3118 3135 3137 3142 3142 3155 3163", "structure_Å": "Zr1 0.00 0.00 3.48; C2 -1.12 -0.46 1.06; H3 -1.94 -0.52 1.80; H4 -0.28 -1.14 1.26; H5 -0.80 0.63 1.01; C6 2.43 1.29 2.03; H7 2.11 0.36 2.56; H8 1.78 2.14 2.25; H9 3.43 1.50 2.43; C10 -0.42 -2.17 4.62; H11 -1.42 -2.41 4.98; C12 0.12 -2.53 3.37; H13 -0.38 -3.08 2.58; C14 1.45 -2.02 3.29; H15 2.11 -2.15 2.44; C16 1.75 -1.36 4.53; H17 2.70 -0.92 4.81; C18 0.59 -1.46 5.35; H19 0.51 -1.10 6.37; C20 -1.09 1.05 5.36; H21 -1.11 0.54 6.32; C22 -2.10 0.94 4.35; H23 -3.01 0.35 4.40; C24 -1.74 1.85 3.31; H25 -2.30 2.01 2.39; C26 -0.53 2.47 3.66; H27 -0.01 3.21 3.04; C28 -0.11 1.98 4.92; H29 0.77 2.30 5.48; Zr(s) -0.10 0.86 -1.16; Si(s) -1.93 -1.20 -0.59; Si(s) 2.38 0.90 0.12"}}, "notes": ["Zr(CH3)2Cp2* is taken as it lands from the gas, with no full bond from its Zr to the slab. A form with one may be much lower, and may be the one in which it lands on another face.", "Whatever has over nine atoms other than H is in a wider cell than the rest. Each energy is taken against its own cell's clean slab."], "run_times": ["a search for a fragment's poses with the learned potential PET-MAD (119 atoms): 1,469 s on 16 vCPUs (Intel Xeon).", "a search for a step's saddles with the learned potential PET-MAD (119 atoms): 4,150 s on 16 vCPUs (AMD EPYC).", "rev-vdW-DF2 search for a saddle and its ends in our DFT code, with the learned potential PET-MAD choosing the steps, 2 runs (119 atoms): 1,103 to 4,918 s each on 16 vCPUs (AMD EPYC, Intel Xeon).", "rev-vdW-DF2 relaxation of a slab in our DFT code (90 atoms): 52 s on 16 vCPUs (AMD EPYC).", "rev-vdW-DF2 single point on a slab in our DFT code, with a search for lower electronic states, 3 runs (90 to 119 atoms): 37 to 947 s each on 16 vCPUs (AMD EPYC, Intel Xeon).", "r²SCAN+rVV10 single point on a slab in our DFT code, with a search for lower electronic states, 2 runs (90 to 119 atoms): 193 to 856 s each on 16 vCPUs (Intel Xeon).", "optB88-vdW single point on a slab in our DFT code, with a search for lower electronic states, 2 runs (90 to 119 atoms): 37 to 187 s each on 16 vCPUs (AMD EPYC).", "RPBE single point on a slab in our DFT code, with a search for lower electronic states, 2 runs (90 to 119 atoms): 56 to 482 s each on 16 vCPUs (Intel Xeon).", "searches for saddles and their ends with a learned potential, and not DFT (119 atoms): 27 s on one shared H100.", "rev-vdW-DF2 force constants of an adsorbate by finite differences in our DFT code, 5 runs (119 atoms): 1,380 to 4,040 s each on 16 vCPUs (AMD EPYC, Intel Xeon)."]}